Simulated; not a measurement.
{"formula": "Na2AuSb2", "space_group": "C2/m", "property": "orbital make-up of the electronic states", "method": {"name": "r²SCAN+rVV10, with Löwdin's projections of the states", "program": "our DFT code", "known_error": "In our tests on 61 crystals, our DFT code and VASP agreed within 0.05 eV on a centre and 1 point on a share nine times in ten, but another choice of orbitals often changes a share by 10 to 60% of itself, and typically moves a centre by 0.1 eV, or by 0.3 for an early metal's d and 0.7 for a metal's p."}, "notes": ["Our DFT code projects the states on free atoms' orbitals, made orthogonal by Löwdin's method, and our own script averages over energy, so counts and shares are approximate.", "A shell's centre is the mean energy of the middle 80% of its filled states, over all its element's atoms, and its marks are the means around their 10% and 90% points. Its count includes its share of the bonds, so a formally empty shell has one too.", "Energies are from the Fermi level, and states are counted down to −12 eV, or −17 for Sb 5s and Sb 5p. A shell may have gaps between its marks, so its centre is a mean and needn't be a level. Weight in a distant band can pull a mark far out, and the centre too.", "Densities of states are of both spins, and are converged to about 5%, except beside narrow peaks and in dips. Those at the Fermi level are averaged over about 0.1 eV, so beside a steep edge they take in its tail.", "The rest of the states lies in shells that aren't named, such as most elements' outer s, or in no orbital, as between the atoms. Most metals' empty p shells aren't projected on, so their neighbours' counts and shares take in part of that weight.", "These states are calculated without spin–orbit coupling, which would split Au 5d and Sb 5p."], "values": {"filled_shells": {"Au 5d": {"electrons_per_atom": 9.7, "centre_eV": -4.69, "lower_mark_eV": -5.5, "upper_mark_eV": -3.2}, "Sb 5s": {"electrons_per_atom": 1.7, "centre_eV": -9.31, "lower_mark_eV": -11.0, "upper_mark_eV": -4.2}, "Sb 5p": {"electrons_per_atom": 3.9, "centre_eV": -2.65, "lower_mark_eV": -5.8, "upper_mark_eV": -0.6}}, "states_at_the_fermi_level_per_eV_per_atom": 0.3, "mean_states_per_eV_per_atom_in_ranges_from_the_fermi_level": {"−1.5 to 0 eV": 0.41, "−0.3 to 0 eV": 0.34, "0 to 0.3 eV": 0.25, "0 to 1.5 eV": 0.2}, "shares_at_the_fermi_level_percent": {"Sb 5p": 76, "Au 5d": 9, "Sb 5s": 3, "the rest": 12}, "states_at_the_fermi_level_per_eV_per_atom_of_its_element": {"Au 5d": 0.14, "Sb 5s": 0.02, "Sb 5p": 0.56}}, "structure": {"cell": {"a": 11.227, "b": 4.656, "c": 11.124, "beta": 117.67}, "sites": [["Na", "4i", 0.0005, 0, 0.3205], ["Na", "4i", 0.1871, 0, 0.1112], ["Au", "4i", 0.278, 0, 0.6633], ["Sb", "4i", 0.358, 0, 0.4465], ["Sb", "4i", 0.4782, 0, 0.1143]], "relaxed_in": "r²SCAN+rVV10", "starting_structure": "a calculated one from the Alexandria database"}, "ground_state": {"method": "r²SCAN+rVV10", "program": "our DFT code", "energy_above_hull_meV_per_atom": 18, "magnetic_order": "none"}, "notes_on_the_results": {"notes": ["Within 1.5 eV of the Fermi level the density of states, per eV and atom and averaged over about 0.1 eV, is highest (0.54) at −1.10 eV. It stays above half of that from −2.93 to +0.08 eV, which reaches beyond those 1.5 eV. Within 1.5 eV of the Fermi level it is lowest (0.096) at +1.05 eV."]}, "run_times": {"this_property": ["Our DFT code, r²SCAN+rVV10 single point with density of states (10 atoms, 9×9×9 k-mesh, 16×16×16 k-mesh for the density of states): 2.5 min on 16 vCPUs (Intel Xeon)."]}}